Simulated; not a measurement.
{"formula": "Mg2SnSiP4", "space_group": "I-4", "property": "Seebeck coefficient against doping and temperature", "of": {"carriers": "electrons"}, "method": {"name": "Boltzmann equation at a constant relaxation time, on r²SCAN's bands with spin–orbit coupling", "program": "The DFT code and BoltzTraP2 26.3.1"}, "notes": ["BoltzTraP2 interpolated the bands from 404 k-points that symmetry leaves distinct, and misses further points near the edges by about 1 meV.", "Each mass is that of one parabolic band with as many electrons and the same conductivity or Seebeck coefficient.", "The values without an axis are for grains of all orientations side by side.", "While one sign of carrier conducts, the coefficient depends on how the relaxation time changes with energy, and not on its length. The second set of values has scattering in proportion to the density of states, which in doped crystals missed measurements by more, nearly always falling short, and sometimes had the wrong sign.", "Doping only moves the Fermi level in the static crystal's bands, which is crude at 10²¹ per cm³. Phonon drag and polarons are left out, and whether the crystal can be so doped or so heated isn't calculated.", "The remaining notes are on the crystal's structure and ground state.", "The gap in r²SCAN is typically 20 to 30% too narrow, by our tests."], "caution": "Some of these results are doubtful; see the notes after them.", "structure": {"cell": {"a": 5.8, "c": 10.888}, "sites": [["Mg", "2a", 0, 0, 0], ["Mg", "2c", 0, 0.5, 0.25], ["Sn", "2b", 0, 0, 0.5], ["Si", "2d", 0, 0.5, 0.75], ["P", "8g", 0.2287, 0.273, 0.8661]], "relaxed_in": "r²SCAN", "starting_structure": "a calculated one from the Open Quantum Materials Database"}, "values": {"net_doping_per_cm3": [1e+18, 1e+19, 1e+20, 1e+21], "seebeck_coefficient_microvolt_per_K": {"300 K": [-497, -302, -130, -47], "600 K": [-597, -400, -212, -89], "900 K": [-664, -466, -274, -124]}, "seebeck_coefficient_with_scattering_by_density_of_states_microvolt_per_K": {"300 K": [-435, -244, -90, -8], "600 K": [-534, -337, -154, -23], "900 K": [-588, -391, -199, -45]}, "seebeck_coefficient_by_axis_microvolt_per_K": {"a": {"300 K": [-495, -301, -130, -48], "600 K": [-598, -401, -214, -92], "900 K": [-667, -470, -279, -131]}, "c": {"300 K": [-499, -304, -129, -45], "600 K": [-596, -398, -210, -83], "900 K": [-658, -460, -268, -113]}}, "conductivity_over_relaxation_time_1e18_per_ohm_m_s": {"300 K": [0.048, 0.48, 4.6, 40], "600 K": [0.045, 0.45, 4.4, 39], "900 K": [0.042, 0.42, 4.1, 37]}, "conductivity_over_relaxation_time_by_axis_1e18_per_ohm_m_s": {"a": {"300 K": [0.044, 0.43, 4.1, 37], "600 K": [0.041, 0.41, 4.0, 36], "900 K": [0.038, 0.38, 3.8, 34]}, "c": {"300 K": [0.057, 0.57, 5.5, 46], "600 K": [0.054, 0.53, 5.2, 44], "900 K": [0.049, 0.49, 4.8, 41]}}, "fermi_level_above_the_conduction_band_bottom_eV": {"300 K": [-0.08, -0.02, 0.07, 0.3], "600 K": [-0.22, -0.1, 0.04, 0.28], "900 K": [-0.39, -0.21, -0.02, 0.25]}, "conductivity_mass_in_electron_masses": {"300 K": [0.59, 0.59, 0.61, 0.71], "600 K": [0.63, 0.63, 0.64, 0.73], "900 K": [0.67, 0.67, 0.68, 0.77]}, "seebeck_mass_in_electron_masses": {"300 K": [1.0, 1.0, 1.1, 1.6], "600 K": [1.1, 1.1, 1.2, 1.6], "900 K": [1.2, 1.2, 1.3, 1.6]}, "highest_power_factor_over_relaxation_time_1e10_W_per_m_K2_s": {"300 K": 8.7, "600 K": 31, "900 K": 57}, "doping_at_that_power_factor_per_cm3": {"300 K": 1e+21, "600 K": 1e+21, "900 K": 1e+21}, "seebeck_coefficient_at_that_power_factor_microvolt_per_K": {"300 K": -47, "600 K": -89, "900 K": -124}, "with_a_coefficient_of_at_least_100_microvolt_per_K": {"highest_power_factor_over_relaxation_time_1e10_W_per_m_K2_s": {"300 K": 7.7, "600 K": 28}, "doping_at_that_power_factor_per_cm3": {"300 K": 1e+20, "600 K": 7e+20}, "seebeck_coefficient_at_that_power_factor_microvolt_per_K": {"300 K": -127, "600 K": -100}}, "gap_of_these_bands_eV": 1.96}, "ground_state": {"method": "r²SCAN", "program": "dft", "energy_above_hull_meV_per_atom": 4, "magnetic_order": "none"}, "notes_on_the_results": {"notes": ["The bands have a gap of 1.96 eV, against a gap of 1.97 eV without spin–orbit coupling.", "Within 0.3 eV of their bottom, the conduction bands have minima at Γ (one valley), at the zone-boundary point k = (0, 0, 1) (one valley), at a point near k = (0.04, 0.11, 0.99) (4 valleys, with one spin, 0.23 eV higher) and at a point near k = (0.03, 0.11, 1) (4 valleys, with one spin, 0.25 eV higher). Here k is in the reciprocal axes of the conventional cell. Valleys with a barrier of under 15 meV between them count as one. Where the coupling parts the spins, a valley that is named for a point may lie beside it.", "The highest power factor is sought among the dopings of 10¹⁷ to 10²¹ per cm³ that give the coefficient the carriers' own sign, and leave the Fermi level within 0.5 eV of the gap. At 300, 600 and 900 K it is still rising at one of those limits. At 300 and 600 K its coefficient is under 100 μV/K in size, so the carriers' own conduction of heat would leave a poor thermoelectric."], "on_the_method": {"known_error": "In our only tests with gaps over 1 eV in r²SCAN, on three oxides and TiCoSb, whose gaps reach 2.2 eV, it fell short of all 14 measured coefficients, typically by a third."}}, "run_times": {"this_property": ["r²SCAN+SOC single point with band energies, 3 runs (8 atoms, 4×4×4 k-mesh): from 11 s (bands at 34 k-points) to 35 s (bands at 252 k-points) on 16 vCPUs (AMD EPYC), summing to 71 s.", "BoltzTraP2, band interpolation and Boltzmann transport (8 atoms, 20 bands, 404 irreducible k-points): 8 s on 4 vCPUs (AMD EPYC).", "BoltzTraP2, band interpolation and search for valleys (8 atoms, 20 bands, 404 irreducible k-points): 4 s on 4 vCPUs (AMD EPYC).", "Together these used 20 vCPU-minutes."]}}